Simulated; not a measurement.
{"formula": "In2TeSe", "space_group": "P-6m2", "property": "point defect", "of": {"defect": "Te vacancy"}, "method": {"name": "r²SCAN+rVV10 supercell at one k-point, searched from several starting structures in PBEsol, corrected for its size, and set against HSE06's band edges", "program": "VASP 6.6.1, with our DFT code for the band edges and the permittivity, and pydefect 0.10.1 for the correction", "known_error": "Seven anion vacancies' levels were 0.6 eV from measured ones on average; formation energies were 0.5 eV off for Schottky and Frenkel pairs, nearly all in halides, and a like calculation of neutral oxygen vacancies was 0.8 eV off."}, "notes": ["Charges from +2 to −2 were calculated, in a supercell of 56 atoms whose images lie 11.0 Å apart. There, at one mean-value k-point, away from Γ, VASP relaxed 15 defect structures with PBEsol, and then, with r²SCAN+rVV10, the best at each charge that the defect held. A relaxation stops, often at its first step in the second functional, once it is predicted to gain under 4 meV more in the first or 8 meV in the second, and that gain is counted. One that runs out of steps may have up to 50 meV left. The size correction (after Kumagai and Oba) uses a static permittivity taken as 8.6 to 11.2 by axis. In our DFT code's perturbation theory with r²SCAN a polar vibration is too near zero in frequency to fix the permittivity, and that vibration is taken as real and very soft. That functional gives this crystal a direct gap of only 0.43 eV, so the permittivity is a rough one, from a coarse k-mesh that avoids the points of high symmetry."], "caution": "Some of these results are doubtful; see the notes after them.", "values": {"host_band_gap_eV": 0.7, "stable_charges": [0], "transition_levels": [], "formation_energy_with_fermi_level_at_valence_band_top_eV": {"+2": 1.74, "+1": 1.35, "0": 0.85, "-1": 1.78, "-2": 3.0}, "formation_energy_with_fermi_level_in_mid_gap_eV": 0.85, "growth_for_these_energies": {"favours_the_defect": "most", "chemical_potentials_from_elements_at_0_K_eV": {"Te": -0.87}, "in_equilibrium_with": ["the phases into which the crystal would decompose, in its place", "solid InTe (structure by analogy)", "solid In₄Te₃ from the Materials Project"]}, "opposite_growth": {"chemical_potentials_from_elements_at_0_K_eV": {"Te": -0.35}, "in_equilibrium_with": ["the phases into which the crystal would decompose, in its place", "solid InTe (structure by analogy)", "solid In₇Te₁₀ from the Materials Project"], "adds_to_formation_energy_eV": 0.52}}, "structure": {"cell": {"a": 4.169, "c": 17.249}, "sites": [["In", "2g", 0, 0, 0.0803], ["In", "2h", "1/3", "2/3", 0.419], ["Te", "2i", "2/3", "1/3", 0.1647], ["Se", "2g", 0, 0, 0.3504]], "relaxed_in": "r²SCAN+rVV10", "starting_structure": "a calculated one, made by putting other elements into a structure from the Materials Project or the Crystallography Open Database and relaxing it with the learned potential PET-OMat"}, "ground_state": {"method": "r²SCAN+rVV10", "program": "our DFT code", "energy_above_hull_meV_per_atom": 19, "magnetic_order": "none"}, "notes_on_the_results": {"notes": ["Aligned by the mean electrostatic potential, HSE06's valence-band top lies 0.16 eV below r²SCAN+rVV10's, and its conduction-band bottom 0.16 eV above r²SCAN+rVV10's, whose gap is 0.38 eV with the supercell's settings. These values leave out spin–orbit coupling, which narrows the ground state's gap by 0.09 eV. Unless it is said below, a deep level stays put while those edges move, so its depth changes by that edge's shift.", "The defect is neutral at every Fermi level, with no level in the gap. No negative state was found to be stable in the gap (though the crossing (0/−1) lies only 0.23 eV inside the conduction band).", "At a charge of 0, its 3 nearest In (at first 2.81 Å away) move about 0.45 Å inwards.", "These energies put the crystal 19 meV per atom above its competing phases of other formulas, which is within the functional's error, so it is taken as level with them, which narrows the chemical potentials' range or fixes them.", "At a charge of +1, where it isn't stable, the last carriers may be the band's own, which only so small a cell holds near the defect.", "The remaining notes are on the crystal's structure and ground state.", "In r²SCAN+rVV10, a gap as narrow as this crystal's is often half the real one, or less."]}, "run_times": {"this_property": ["Our DFT code, r²SCAN single point, 2 runs (8 atoms): 6 s (72 k-points) and 9 s (243 k-points) on 4 vCPUs (AMD EPYC 9R45).", "Our DFT code, r²SCAN single point with band energies, 3 runs (8 atoms): from 11 s (128 k-points, bands at 3 k-points) to 49 s (128 k-points, bands at 78 k-points) on 4 vCPUs (Intel Xeon), summing to 76 s.", "Our DFT code, HSE06 single point (8 atoms, 98 k-points): 52 s on 16 vCPUs (AMD EPYC).", "Our DFT code, r²SCAN DFPT permittivity and Born charges with their ground state (8 atoms, 54 k-points): 12 min on 4 vCPUs (Intel Xeon 6975P-C).", "Our DFT code, r²SCAN DFPT Γ-point phonons with their ground state (8 atoms, 54 k-points): 25 min on 4 vCPUs (Intel Xeon 6975P-C).", "pydefect, finite-size charge corrections, 16 runs: 2 to 3 s each on 4 vCPUs, summing to 41 s.", "Its runs, timed or not, include those on the perfect crystal, and any on an element, but not those behind its hull of competing phases."]}}